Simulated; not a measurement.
{"formula": "WMoS4", "space_group": "P-3m1", "property": "point defect", "of": {"defect": "Fe on W's site"}, "method": {"name": "HSE06 supercell at one k-point, with the atoms held where r²SCAN+rVV10 left them after a search in PBEsol, and corrected for its size", "program": "VASP 6.6.1, with our DFT code for the band gap and the permittivities, and pydefect 0.10.1 for the correction", "known_error": "Twelve levels of V to Ni in five semiconductors, none an oxide or halide, lay 0.2 eV too near the valence band on average and up to 0.75."}, "notes": ["Charges from +2 to −4 were calculated, in a supercell of 108 atoms whose images lie 9.5 Å apart. There, at one mean-value k-point, away from Γ, VASP relaxed 33 defect structures with PBEsol, and then, with r²SCAN+rVV10, the best at each charge that the defect held. A relaxation stops, often at its first step in the second functional, once it is predicted to gain under 4 meV more in the first or 8 meV in the second, and that gain is counted. One that runs out of steps may have up to 50 meV left. The size correction (after Kumagai and Oba) uses a static permittivity of 5.6 to 14.0 by axis."], "caution": "Some of these results are doubtful; see the notes after them.", "values": {"stable_charges": null, "transition_levels": null}, "structure": {"cell": {"a": 3.172, "c": 24.925}, "sites": [["W", "2d", "1/3", "2/3", 0.1253], ["Mo", "2d", "1/3", "2/3", 0.6247], ["S", "2d", "1/3", "2/3", 0.3128], ["S", "2d", "1/3", "2/3", 0.4377], ["S", "2d", "1/3", "2/3", 0.8121], ["S", "2d", "1/3", "2/3", 0.9374]], "relaxed_in": "r²SCAN+rVV10", "starting_structure": "a calculated one from the Alexandria database"}, "ground_state": {"method": "r²SCAN+rVV10", "program": "our DFT code", "energy_above_hull_meV_per_atom": 0, "magnetic_order": "none"}, "notes_on_the_results": {"notes": ["VASP then ran HSE06 on four of the defect's structures and on the perfect cell, with the atoms held. Those are the states that were stable in r²SCAN or might become so, and the hybrid hasn't tested any other charge. The valence-band top is the perfect cell's highest level, moved by r²SCAN's step from its k-point to the true top, and the gap of 1.3 eV is HSE06's by our DFT code. These values leave out spin–orbit coupling, which narrows the ground state's gap by 0.02 eV.", "Its levels in HSE06 aren't settled, since not every run finished soundly.", "Counting from the valence-band top, the study from r²SCAN+rVV10's energies, in the same gap, has (+1/0) at 0.32 eV; (0/−1) at 0.56 eV.", "These further numbers aren't settled. By HSE06's own states, at +1, 0 and −1, (+1/0) lies 0.10 eV above the valence-band top, and (0/−1) lies 0.38 eV above the valence-band top.", "The remaining notes are on the crystal's structure and ground state.", "The crystal's relaxation moved far from the starting structure.", "At its size, the gap in r²SCAN+rVV10 is typically 20 to 40% too narrow, by our tests, and can be under half the real one."]}, "run_times": {"this_property": ["Our DFT code, r²SCAN single point, 2 runs (12 atoms): 4 s (49 k-points) and 21 s (225 k-points) on 4 vCPUs.", "Our DFT code, r²SCAN single point with band energies (12 atoms, 144 k-points, bands at 122 k-points): 8 s on 16 vCPUs (AMD EPYC).", "Our DFT code, r²SCAN single point with band energies, 3 runs (12 atoms, 144 k-points): from 6 s (bands at 21 k-points) to 20 s (bands at 17 k-points) on 4 vCPUs, summing to 34 s.", "Our DFT code, HSE06 single point with band energies (12 atoms, 144 k-points, bands at 1 k-point): 1.9 min on 16 vCPUs (AMD EPYC).", "Our DFT code, HSE06 single point (12 atoms, 144 k-points): 61 s on 16 vCPUs (AMD EPYC).", "Our DFT code, r²SCAN DFPT Γ-point phonons, permittivity and Born charges with their ground state (12 atoms, 144 k-points, further k-points of its own for the field's response): 44 s on 16 vCPUs (AMD EPYC).", "pydefect, finite-size charge corrections, 35 runs: 2 to 4 s each on 4 vCPUs, summing to 93 s.", "Its runs, timed or not, include those on the perfect crystal, and the semilocal search for the defect's structures."]}}